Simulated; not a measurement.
{"formula": "La7Pt5Ag", "space_group": "Cmcm", "property": "relaxed structure and formation energy", "method": {"name": "r²SCAN", "program": "our DFT code", "known_error": "On alloys and other crystals with few anions or none in our tests, it missed measured formation enthalpies by 0.05 eV per atom and volumes by 1.5% on average. Its competing phases and elements may have used any of our builds. Put on one zero, their energies agreed within 0.13 meV per atom in nine of ten, but about one magnetic run in fifty ended in another state."}, "notes": ["A learned potential took the relaxation's first steps, and DFT finished it. No distortion of lower symmetry was looked for, except any that an order of spins or orbitals brings, so the crystal may be unstable against one.", "The values with spin–orbit coupling rest on a further run, with no atom moved. All the others leave it out. In our tests on six compounds, our DFT code and VASP differed by 0.01 eV per atom on average in the coupling's effect on the formation energy.", "The hull is built from a list of measured and predicted phases of these elements, in the same method. Most of those were relaxed by a learned potential and then loosely by DFT, which in a few left the potential's cell as it was.", "In our tests the cohesive energies of 22 transition metals missed by 0.4 eV per atom on average, and a compound carries its elements' errors in proportion.", "The states at the Fermi level are averaged over about 0.1 eV.", "A label such as La1 counts that element's sites, in the structure's order.", "The formation energy is relative to double hcp La, fcc Pt and fcc Ag.", "Our list of phases has no other structure of this formula, so none was compared."], "values": {"formation_energy_eV_per_atom": -1.013, "energy_above_hull_meV_per_atom": 32, "cohesive_energy_eV_per_atom": 5.54, "band_gap_eV": 0.0, "states_at_fermi_level_per_eV_per_atom": 0.66, "unenhanced_sommerfeld_coefficient_mJ_per_K2_per_mol_of_atoms": 1.56, "density_g_per_cm3": 8.97, "volume_Å3_per_atom": 29.28, "magnetic_order": "none", "formation_energy_with_spin_orbit_eV_per_atom": -0.977, "band_gap_with_spin_orbit_eV": 0.0, "states_at_fermi_level_with_spin_orbit_per_eV_per_atom": 0.67, "dimensions_of_bonding": 3, "is_polar": false, "nearest_neighbours_Å": {"La–Pt": 2.87, "La–Ag": 3.19}, "neighbours": {"La1": "2 Pt at 2.91 Å and 2 Ag at 3.19 Å", "La2": "5 Pt (1 at 2.96, 2 at 2.99 and 2 at 3.01 Å) and 1 Ag at 4.04 Å", "La3": "3 Pt (1 at 2.87 and 2 at 2.93 Å), 2 Ag at 3.31 Å and 4 La (1 at 3.96, 2 at 4.08 and 1 at 4.14 Å)", "La4": "6 Pt at 3.00 to 3.07 Å [octahedron]", "Pt1, Pt2 and Pt3": "6 La at 2.87 to 3.07 Å [octahedron, angles 86 to 94°]", "Ag": "8 La (2 at 3.19, 4 at 3.31 and 2 at 4.04 Å)"}, "lowest_mixture_of_other_formulas": [{"formula": "La4Pt3", "space_group": "R-3c", "share_of_atoms": 0.538, "formation_energy_eV_per_atom": -1.126, "structure_is_from": "Alexandria"}, {"formula": "La2PtAg", "space_group": "P2_1/m", "share_of_atoms": 0.308, "formation_energy_eV_per_atom": -0.792, "structure_is_by_analogy": true}, {"formula": "LaPt", "space_group": "Cmcm", "share_of_atoms": 0.154, "formation_energy_eV_per_atom": -1.273, "structure_is_from": "the Materials Project"}], "energy_above_that_mixture_meV_per_atom": 32}, "structure": {"cell": {"a": 4.254, "b": 14.128, "c": 25.338}, "sites": [["La", "4c", 0, 0.4562, 0.25], ["La", "8f", 0, 0.0912, 0.6053], ["La", "8f", 0, 0.1763, 0.1718], ["La", "8f", 0, 0.3651, 0.5362], ["Pt", "4a", 0, 0, 0], ["Pt", "8f", 0, 0.2728, 0.072], ["Pt", "8f", 0, 0.4589, 0.6455], ["Ag", "4c", 0, 0.788, 0.25]], "relaxed_in": "r²SCAN", "before_relaxation": {"source": "a calculated one from the Alexandria database", "space_group": "Cmcm", "cell": {"a": 4.258, "b": 14.172, "c": 25.337}, "sites": [["La", "4c", 0, 0.4613, 0.25], ["La", "8f", 0, 0.0918, 0.6055], ["La", "8f", 0, 0.1758, 0.1723], ["La", "8f", 0, 0.3647, 0.536], ["Pt", "4a", 0, 0, 0], ["Pt", "8f", 0, 0.2727, 0.0725], ["Pt", "8f", 0, 0.4587, 0.6449], ["Ag", "4c", 0, 0.7908, 0.25]]}}, "notes_on_the_results": {"notes": ["No lower state came from starting with parallel or opposed spins. The relaxation ended with a net 0.26 μB in its cell of 26 atoms, which counts as only a trace, so the final run had no spin."]}, "run_times": {"relaxation_and_ground_state": ["The learned potential PET-MAD, first guess at the structure, which DFT may not use (26 atoms): 12 s on 4 vCPUs (Intel Xeon).", "Our DFT code, r²SCAN single point, 12 runs: from 19 s (26 atoms, 48 k-points, light settings) to 15 min (52 atoms, 24 k-points, spin-polarised, light settings) on 16 vCPUs (Intel Xeon), summing to 43 min.", "Our DFT code, r²SCAN relaxation, 2 runs (26 atoms, 54 k-points, spin-polarised, 4 steps): 3.1 to 4.0 min each on 16 vCPUs (Intel Xeon).", "Our DFT code, r²SCAN single point with band energies (26 atoms, 54 k-points, bands at 76 k-points): 3.0 min on 16 vCPUs (Intel Xeon).", "Our DFT code, r²SCAN single point with density of states (26 atoms, 40 k-points, 320-point k-mesh for the density of states): 56 s on 16 vCPUs (Intel Xeon).", "Our DFT code, r²SCAN+SOC single point with density of states (26 atoms, 40 k-points, 320-point k-mesh for the density of states): 5.7 min on 16 vCPUs (Intel Xeon).", "Together these used 16 vCPU-hours."]}}